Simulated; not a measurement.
{"step": "CHCCHCHO* → CHCHCCH* + O*", "face": "Pt(111)", "about": "Part of a network of reactions for the thermal atomic layer deposition of Pt on itself. The slab was cut from the crystal at rev-vdW-DF2's lattice (a = 3.954 Å), and is 6.8 Å thick, with its lowest 50% of atoms held. In rev-vdW-DF2's tests of this slab with Cl, CO and an adatom, a finer k-mesh than the energies' moved an energy of adsorption by up to 0.02 eV (1.5%), a wider cell (where the site was the same) by 0.03 eV (1.7%), and more held layers by 0.04 eV (2.7%), where the percentages are of those energies' mean size.", "method": "Plane-wave PAW DFT in our DFT code. rev-vdW-DF2 made the structures and vibrations, from starts that learned potentials proposed, and r²SCAN+rVV10, optB88-vdW and RPBE are single points on those structures. optB88-vdW is close kin to rev-vdW-DF2, so their agreement shows little, and RPBE has no dispersion, so it binds large fragments too weakly. A star marks what is adsorbed. Each fragment is alone in its cell on a clean face, where a film that grows is crowded and rough. Energies are electronic, with no zero-point energy unless they say so. The slab is Pt76, with its lowest 38 atoms held, in a cell of 1.29 nm² by 22.5 Å, with a dipole correction. Its k-mesh is 2×2 shifted for structures and 3×3 shifted for energies, which are extrapolated from a Gaussian smearing of 0.2 eV. Each energy had a search for lower electronic states. rev-vdW-DF2's also tested for a magnet, and the other methods have spin only where it found one. Wavenumbers are with the slab held still, so by the reduced mass the stretch of a bond to one of its atoms is too low, by up to about half where that atom is much the lighter. Reactants and products are each at their lowest found, and apart, from runs that aren't among those timed here. Atoms count as bonded within 1.22 times the sum of their covalent radii plus 0.1 Å, and hollows of different stacking aren't told apart.", "search": "The learned potential PET-MAD began 18 scans and 40 guesses with the bonds half made, and refined the lowest, which it also tried at 24 other places. Another learned potential climbed from 32 copies of the lowest tops. DFT tried 3 of the lowest paths, and a lower one may exist. Moves between sites and conformers are taken to be faster than the step. One calculator jumped between all these structures, which is the likely cause of any warning on its trajectory's energy.", "known_errors": ["Against 15 barriers of small molecules on Ru, Rh, Ir and NiAl, derived from measurements (three are those of functionals that match molecular beams, one of them RPBE), the mean absolute error was 0.41 eV (46% of the mean size) in rev-vdW-DF2, 0.50 (55%) in r²SCAN+rVV10, 0.35 (39%) in optB88-vdW and 0.16 (18%) in RPBE. On average rev-vdW-DF2 put the 7 from the gas 0.56 eV (77%) too low, the 5 splittings on the surface 0.29 eV (31%) too low and the 3 recombinations 0.28 eV (22%) too high. In rev-vdW-DF2, 29 differences between them of over 0.2 eV (0.87 on average) were 58% off, and 86% had the right sign. So rev-vdW-DF2 missed our pass mark (0.2 eV and 25%, with differences under 50% off and 85% right in sign). RPBE met it. Trends between faces are barely tested. No measured case had a halogen, a precursor or a large ligand, or was on Mo or a silicide.", "A random 162 steps were searched again on PET-MAD alone, about three times as hard and from another seed. In rev-vdW-DF2 its top was over 0.1 eV lower (about 14% of a typical barrier) in 24, and that much higher in 11. Only 10 of the lower ones were converged saddles that lead to the products, and those were at most 0.5 eV lower.", "As a test of the program alone, VASP made r²SCAN+rVV10 single points on the same structures for 1099 steps of smaller fragments without spin. Its barriers differed from our DFT code's by a mean 0.004 eV (0.6% of their mean size), and by at most 0.03."], "outcome": "The top is a saddle that was converged on DFT's forces, with a negative curvature along its mode. DFT relaxations from its two sides gave the structures before and after it. Those could stop at 0.05 eV/Å, so either may be a shelf and no true minimum.", "top_above_the_reactants_eV": {"rev-vdW-DF2": 1.61, "r²SCAN+rVV10": 1.75, "optB88-vdW": 1.6, "RPBE": 1.68, "range": "0.15 eV, 9% of their mean size (0.15 eV without RPBE)"}, "reaction_energy_eV": {"rev-vdW-DF2": 0.45, "r²SCAN+rVV10": 0.29, "optB88-vdW": 0.52, "RPBE": 0.63, "range": "0.34 eV, 72% of their mean size (0.23 eV without RPBE)", "signs": "agree"}, "rates": {"about": "By transition-state theory, at kT/h over the highest in free energy of the top and the two sides, with no tunnelling, diffusion or count of equivalent paths. Where two fragments meet, a constant is per site, and is to be multiplied by both coverages. The adsorbate's atoms vibrate harmonically on a rigid slab, with imaginary modes and those under 50 cm⁻¹ raised to that, which understates the entropy of what is loosely bound.", "°C": [200, 300, 400], "forward": {"rev-vdW-DF2_zero_point_change_to_the_top_eV": -0.07, "rev-vdW-DF2_prefactor_over_the_top_at_300_°C_per_s": "3.6e+12", "log10_rate_constant_per_s": {"rev-vdW-DF2": [-4.0, -1.0, 1.0], "r²SCAN+rVV10": [-5.4, -2.3, 0.0], "optB88-vdW": [-3.8, -0.9, 1.1], "RPBE": [-4.7, -1.6, 0.5], "range": [1.6, 1.4, 1.1], "range_without_RPBE": [1.6, 1.4, 1.1]}}, "backward": {"rev-vdW-DF2_zero_point_change_to_the_top_eV": -0.04, "rev-vdW-DF2_prefactor_over_the_top_at_300_°C_per_s": "1.8e+13", "log10_rate_constant_per_s": {"rev-vdW-DF2": [1.2, 3.4, 4.9], "r²SCAN+rVV10": [-2.0, 0.8, 2.7], "optB88-vdW": [2.1, 4.1, 5.5], "RPBE": [2.4, 4.4, 5.7], "range": [4.4, 3.6, 3.0], "range_without_RPBE": [4.1, 3.3, 2.8]}}}, "in_rev-vdW-DF2": {"apart": {"CHCCHCHO*": "C to 2 Pt (×2); C to 1 Pt (×2); O to 1 Pt", "CHCHCCH*": "C to 2 Pt (×3); C to 1 Pt", "O*": "O to 3 Pt"}, "along_the_path": {"before": {"eV_against_the_top_on_the_structures_mesh": -1.28, "parting_C6–O8_Å": 1.34, "bonded": "C to 2 Pt (×2); C to 1 Pt (×2); O to 1 Pt"}, "top": {"eV_against_the_top_on_the_structures_mesh": 0.0, "parting_C6–O8_Å": 1.96, "bonded": "C to 2 Pt (×2); C to 1 Pt; O to 2 Pt"}, "after": {"eV_against_the_top_on_the_structures_mesh": -0.52, "parting_C6–O8_Å": 3.35, "bonded": "C to 2 Pt (×2); C to 1 Pt; O to 3 Pt"}}, "at_the_top": {"bonds_to_the_slab_Å": {"C1–Pt(s)": [2.02, 2.17], "C3–Pt(s)": [2.04, 2.22], "C6–Pt(s)": [1.99], "O8–Pt(s)": [2.02, 2.09]}, "own_bonds_Å": {"C1–H2": 1.1, "C1–C3": 1.41, "C3–C4": 1.42, "C4–H5": 1.1, "C4–C6": 1.41, "C6–H7": 1.09}, "bader_charge_e": -0.62, "bader_charges_e": {"C1": -0.12, "H2": 0.1, "C3": -0.14, "C4": 0.02, "H5": 0.06, "C6": 0.04, "H7": 0.09, "O8": -0.66}, "work_function_eV": {"clean": 5.95, "with_it": 5.33}, "d_band_centre_of_the_bonded_atoms_when_clean_eV": -2.18, "largest_move_of_a_slab_atom_Å": 0.21, "wavenumbers_cm-1": "343i 158 198 259 289 326 377 420 441 492 603 642 733 780 901 974 1047 1086 1179 1275 1416 3026 3040 3068", "structure_Å": "C1 0.00 0.00 1.66; H2 -0.39 0.56 2.52; C3 0.13 -1.40 1.62; C4 -0.13 -2.50 2.48; H5 0.10 -2.42 3.55; C6 -0.76 -3.64 1.95; H7 -1.33 -4.30 2.61; O8 0.40 -5.16 1.51; Pt(s) -1.35 -0.71 0.12; Pt(s) 0.97 0.94 0.16; Pt(s) 1.32 -1.91 0.04; Pt(s) -1.22 -3.51 0.01; Pt(s) -0.65 -6.31 0.13; Pt(s) 1.70 -4.67 0.05"}}, "run_times": ["a search for a fragment's poses with the learned potential PET-MAD (84 atoms): 603 s on 16 vCPUs (AMD EPYC).", "a search for a step's saddles with the learned potential PET-MAD (84 atoms): 2,231 s on 16 vCPUs (Intel Xeon).", "rev-vdW-DF2 search for a saddle and its ends in our DFT code, with the learned potential PET-MAD choosing the steps (84 atoms): 986 s on 16 vCPUs (Intel Xeon).", "rev-vdW-DF2 relaxation of a slab in our DFT code (76 atoms): 85 s on 16 vCPUs (Intel Xeon).", "rev-vdW-DF2 single point on a slab in our DFT code, with a search for lower electronic states, 3 runs (76 to 84 atoms): 46 to 1,926 s each on 16 vCPUs (AMD EPYC, Intel Xeon).", "r²SCAN+rVV10 single point on a slab in our DFT code, with a search for lower electronic states, 2 runs (76 to 84 atoms): 208 to 542 s each on 16 vCPUs (AMD EPYC, Intel Xeon).", "optB88-vdW single point on a slab in our DFT code, with a search for lower electronic states, 2 runs (76 to 84 atoms): 71 to 144 s each on 16 vCPUs (AMD EPYC, Intel Xeon).", "RPBE single point on a slab in our DFT code, with a search for lower electronic states, 2 runs (76 to 84 atoms): 78 to 103 s each on 16 vCPUs (AMD EPYC, Intel Xeon).", "searches for saddles and their ends with a learned potential, and not DFT (84 atoms): 20 s on one shared H100.", "rev-vdW-DF2 force constants of an adsorbate by finite differences in our DFT code, 2 runs (84 atoms): 463 to 982 s each on 16 vCPUs (AMD EPYC, Intel Xeon)."]}